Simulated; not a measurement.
{"formula": "Sc6MgSn", "space_group": "P4/mmm", "property": "Bader charges", "method": {"name": "r²SCAN, with Bader's analysis of the density", "program": "our DFT code", "known_error": "In our tests on over 100 crystals, our DFT code's and VASP's mean charges of an element differed by 0.01 e in the median, and by about 0.3 e at most, in perchlorates, where our DFT code's match a calculation with all the electrons."}, "notes": ["Sites are numbered by element in the order of the structure's list, and are given only where an element's atoms differ by 0.05 e or more.", "A Bader charge is not an oxidation state: in a salt it's usually smaller, and in an alloy it also counts how the atoms share the space.", "Our own script averages the atoms' charges, and gives any maximum of the density on a bond between two like atoms of a non-metal or metalloid to those atoms.", "Electrons between the atoms, as in an electride, count as an atom's unless the density has a maximum there.", "The values leave out spin–orbit coupling.", "The remaining notes are on the crystal's structure and ground state.", "r²SCAN can give a metal moments that are too large, or that the real one lacks, and can choose the wrong order."], "values": {"mean_charges_e": {"Sc": 0.49, "Mg": -0.48, "Sn": -2.44}, "charges_of_unlike_sites_e": {"Sc1": 0.67, "Sc2": 0.31, "Sc3": 0.48}, "mean_basin_volumes_Å3": {"Sc": 20.5, "Mg": 24.6, "Sn": 41.2}}, "structure": {"cell": {"a": 4.531, "c": 9.208}, "sites": [["Sc", "1a", 0, 0, 0], ["Sc", "1b", 0, 0, 0.5], ["Sc", "4i", 0, 0.5, 0.2554], ["Mg", "1c", 0.5, 0.5, 0], ["Sn", "1d", 0.5, 0.5, 0.5]], "relaxed_in": "r²SCAN", "starting_structure": "a calculated one from the Alexandria database"}, "ground_state": {"method": "r²SCAN", "program": "our DFT code", "energy_above_hull_meV_per_atom": 34, "magnetic_order": "ferromagnetic"}, "run_times": {"this_property": ["Our DFT code, r²SCAN single point with Bader charges (8 atoms, 486 k-points, spin-polarised): 2.4 min on 4 vCPUs (Intel Xeon)."]}}